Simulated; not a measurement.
{"formula": "Cs2ZnRu(CN)6", "space_group": "Fm-3m", "property": "band gap under pressure", "method": {"name": "r²SCAN, from cells of slightly less and more volume with the shape and atoms relaxed, at 0 K", "program": "dft", "known_error": "In our tests of r²SCAN on nine mostly stiff crystals without moments, the gap's dE/d ln V was on average 1.0 eV from the measured one and its dE/dP 7 meV per GPa, though a soft crystal's error per GPa can be many times that."}, "notes": ["The remaining notes are on the crystal's structure and ground state.", "The gap in r²SCAN is typically 20 to 30% too narrow, by our tests."], "structure": {"cell": {"a": 10.602}, "sites": [["Cs", "8c", 0.25, 0.25, 0.25], ["Zn", "4a", 0, 0, 0], ["Ru", "4b", 0.5, 0.5, 0.5], ["C", "24e", 0.3102, 0, 0], ["N", "24e", 0.2002, 0, 0]], "relaxed_in": "r²SCAN", "starting_structure": "a calculated one from the Materials Cloud three-dimensional crystals database, as copied in the data set Massive Atomic Diversity"}, "values": {"gap_slope_with_pressure_meV_per_GPa": 17.3, "gap_slope_with_log_volume_eV": -1.07, "least_direct_gap_slope_with_log_volume_eV": -1.21, "hydrostatic_bulk_modulus_GPa": 61.6}, "ground_state": {"method": "r²SCAN", "program": "dft", "energy_above_hull_meV_per_atom": 0, "band_gap_eV": 4.94, "magnetic_order": "none"}, "notes_on_the_results": {"notes": ["With 2% less and more volume (steps of 0.02 in ln V), and the shape and atoms relaxed, the pressure changes by +1.30 and −1.17 GPa, which is a bulk modulus of 61.6 GPa.", "The r²SCAN gap changes by +21 meV when squeezed and by −21 meV when stretched, so dE/d ln V is −1.07 eV and dE/dP is 17.3 meV per GPa.", "The least direct gap changes by +24 meV when squeezed and by −24 meV when stretched, so its dE/d ln V is −1.21 eV and its dE/dP is 19.6 meV per GPa."]}, "run_times": {"this_property": ["r²SCAN relaxation in a fixed cell, 3 runs (16 atoms, 5×5×5 k-mesh): from 8 s (3 steps) to 11 s (4 steps) on 16 vCPUs (AMD EPYC), summing to 27 s.", "r²SCAN single point with band energies, 3 runs (16 atoms, 3×3×3 k-mesh, bands at 11 k-points): 8 to 9 s each on 4 vCPUs (AMD EPYC), summing to 26 s.", "Together these used 8.9 vCPU-minutes."]}}